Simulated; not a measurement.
{"material": "amorphous Si₆₅Zn₃₅ oxide", "nominal_atomic_percent": {"O": 62.26, "Si": 24.53, "Zn": 13.21}, "how_its_cells_were_made": "The learned potential PET-MAD-S 1.6 cooled 6 melts of about 98 atoms (starting temperature 3700 to 4300 K) at 81 to 95 K/ps, with its pressure corrected to DFT's, to 45% of their starting temperature, and then to 300 K in a few ps. VASP, in r²SCAN+rVV10 without spin, then relaxed each glass's atoms and volume at 0 K. Springs kept the hot anions from pairing. So fast a quench leaves more disorder than a real glass has, and the composition may really crystallise or unmix.", "cell": "Number 6 of 6. One cell's values scatter about the glass's.", "atoms_in_the_cell": {"O": 61, "Si": 24, "Zn": 13}, "structure": {"method": "A learned potential's quench, last relaxed in r²SCAN+rVV10 by our DFT code.", "cubic_cell_side_angstrom": 11.317, "positions_angstrom": {"O": [[1.62, 1.52, 3.56], [3.47, 3.24, 10.41], [3.35, 4.92, 4.88], [1.02, 1.52, 8.52], [6.92, 1.9, 2.19], [0.27, 4.66, 3.35], [3.88, 3.1, 7.84], [1.22, 2.97, 5.77], [7.62, 4.34, 7.76], [3.74, 6.5, 6.97], [4.75, 7.92, 9.05], [7.05, 6.98, 3.25], [7.48, 5.49, 5.43], [8.48, 10.84, 9.17], [3.44, 1.71, 5.51], [0.7, 10.3, 8.93], [4.51, 2.82, 2.87], [4.52, 5.35, 9.13], [3.58, 7.29, 0.09], [6.5, 4.39, 3.18], [5.44, 0.78, 0.25], [6.44, 2.33, 4.75], [4.92, 6.93, 4.7], [2.0, 0.51, 10.83], [10.6, 3.51, 8.24], [1.36, 0.21, 5.87], [9.95, 8.56, 0.92], [11.21, 5.9, 6.07], [3.9, 11.01, 2.4], [0.72, 3.26, 10.49], [6.34, 6.58, 7.54], [5.81, 0.8, 6.95], [8.98, 5.14, 3.37], [10.19, 3.29, 1.81], [4.22, 9.68, 10.87], [5.92, 3.21, 9.51], [3.32, 10.02, 4.86], [2.88, 6.03, 2.33], [11.26, 7.84, 8.0], [7.91, 0.26, 5.74], [8.98, 6.61, 7.32], [1.84, 9.17, 6.86], [1.12, 7.51, 0.98], [8.0, 1.96, 8.77], [3.21, 0.04, 8.64], [2.0, 5.24, 11.29], [10.98, 7.53, 3.18], [10.2, 1.61, 10.1], [2.22, 2.98, 1.38], [7.09, 10.57, 1.51], [5.2, 9.0, 3.15], [2.25, 7.31, 4.91], [2.23, 8.3, 9.38], [0.73, 9.58, 4.37], [10.13, 8.26, 5.62], [6.8, 8.69, 5.27], [10.36, 5.91, 1.28], [8.14, 1.18, 0.04], [8.28, 4.07, 10.37], [5.63, 11.23, 4.39], [9.46, 9.7, 3.57]], "Si": [[1.84, 1.59, 5.17], [7.49, 5.51, 3.82], [6.03, 7.92, 4.13], [1.82, 10.0, 5.49], [10.67, 8.8, 4.18], [1.16, 8.88, 8.3], [8.73, 0.94, 9.83], [7.48, 3.49, 9.13], [6.85, 0.81, 0.98], [11.31, 2.52, 9.24], [10.43, 7.12, 6.79], [2.11, 3.64, 11.21], [7.63, 5.77, 7.02], [10.91, 7.44, 1.49], [6.4, 0.86, 5.44], [3.66, 8.34, 10.17], [1.7, 0.24, 9.28], [4.44, 3.74, 9.21], [10.24, 4.8, 2.45], [4.85, 6.59, 8.15], [4.44, 10.35, 3.77], [3.52, 6.49, 5.36], [2.41, 6.51, 0.88], [6.09, 2.82, 3.24]], "Zn": [[8.7, 9.61, 1.72], [0.67, 2.85, 2.6], [5.15, 9.97, 1.16], [3.95, 1.13, 7.32], [11.31, 4.09, 6.65], [0.97, 6.15, 4.27], [7.47, 0.12, 7.71], [3.91, 0.32, 10.56], [8.17, 9.87, 4.97], [3.62, 4.48, 2.94], [3.18, 1.46, 2.23], [9.36, 3.14, 0.17], [3.23, 3.61, 6.17]]}}, "density": {"method": "The volume that VASP's r²SCAN+rVV10 gave after the learned potential's quench.", "known_error": "It was 4% from the measured density (root mean square) in 45 oxide glasses and dense films.", "g_per_cm3": 2.86}, "thermal_conductivity": {"method": "Calculated by the harmonic theory of Allen and Feldman, in r²SCAN+rVV10 without spin, by our plane-wave PAW DFT code. That relaxed the cell's atoms again at its volume, to 0.003 eV/Å, and found its force constants by perturbation theory, at 500 eV and Γ. They were interpolated to 4×4×4 wavevectors, with the long-ranged forces of the Born charges. A mode's diffusivity sums its couplings to the others by the heat flux, and we gave that sum's delta function a Gaussian's standard deviation of 1.4 meV, which is four spacings of the lower half of the modes. The modes have Bose–Einstein statistics, and the structure is frozen at every temperature. Anharmonicity, the long free paths of sound waves, any electrons' heat and a film's interfaces are left out.", "known_error": "It usually reads low, and it failed its check on films. For about 55 bulk oxide glasses at room temperature, it gave a median 0.8 of the measured value, and 0.65 to 1.1 for eight in ten. About a quarter of those were measured as diffusivities, which we multiplied by our own heat capacities. For 19 oxide and nitride films the median was 0.8 too, but that range was 0.5 to 1.6, and it predicted the changes between one laboratory's films no better than assuming none. In–Zn and In–Ga–Zn oxides read 0.45 to 0.75, and no oxide of Hf or Zr could be checked. Other temperatures are nearly unchecked, and the cold values can be much lower still, as Si₃N₄'s was at 100 K.", "at_300_k_w_per_m_k": 0.702, "along_x_y_and_z_at_300_k_w_per_m_k": [0.759, 0.686, 0.662], "by_temperature_w_per_m_k": {"100 K": 0.384, "150 K": 0.509, "200 K": 0.595, "250 K": 0.656, "300 K": 0.702, "400 K": 0.766, "500 K": 0.806, "600 K": 0.832}}, "dielectric_response": {"method": "Perturbation theory in r²SCAN+rVV10 by our DFT code, on a shifted 2×2×2 mesh, with the ions' part from the harmonic modes at Γ. One soft mode can dominate that part in a cell.", "known_error": "These weren't themselves checked against measurements. In 356 oxide cells both constants were a median 2% above those of a method in VASP, whose static constant erred by about 25% against measured oxides. That one was 1.6 to 1.8 times too high for five of nine films with much La or Zr, and only 0.4 to 0.6 of the four highest measured constants, those of Nb₂O₅, SrTa₂O₆, LaLuO₃ and a bismuth borate.", "electronic_dielectric_constant": 2.39, "static_dielectric_constant": 5.68, "mean_born_charges_e": {"O": -1.66, "Si": 3.19, "Zn": 1.91}}, "run_times": ["r²SCAN+rVV10 relaxation, perturbation theory with a field and Allen–Feldman sums in our DFT code (98 atoms): 439 s on 16 vCPUs (AMD EPYC)."]}